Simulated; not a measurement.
{"formula": "FrSbF6", "space_group": "R-3", "property": "Mössbauer parameters", "of": {"nucleus": "121Sb"}, "method": {"name": "r²SCAN", "program": "dft", "known_error": "In our tests its isomer shifts missed 16 measured ones by 0.5 mm/s on average, and its quadrupole couplings missed 83 measured ones of various elements, three of them Sb's, by 10% in the median."}, "notes": ["The parameters are for atoms at rest. Velocities are for the γ ray of 37.13 keV. The coupling is eQVzz, for the ground level's tabulated quadrupole moment Q of −543 mb (Stone, IAEA, INDC(NDS)-0833, 2021).", "The isomer shift is against InSb, from the density at the nucleus by a straight line that is fitted to the measured shifts of 16 sites. In our tests that line put InSb itself at +0.47 mm/s, and not at zero. How well it ranks similar crystals hasn't been tested.", "Spin–orbit coupling is left out, which can move the gradients at and beside Sb. In our tests it moved some heavy elements' by next to nothing, and Bi's in Bi₂Se₃ by over half.", "The remaining notes are on the crystal's structure and ground state.", "Nearly all the compounds of Fr from which the hull is built are copies of like elements' compounds, so a missing competing phase is likelier than usual.", "The gap of a halide in r²SCAN is typically 25 to 35% too narrow, by our tests.", "With spin–orbit coupling a gap in r²SCAN is usually too narrow, so it needn't be nearer the real one than the gap without."], "structure": {"cell": {"a": 7.986, "c": 8.267}, "sites": [["Fr", "3a", 0, 0, 0], ["Sb", "3b", 0, 0, 0.5], ["F", "18f", 0.0484, 0.2121, 0.6344]], "relaxed_in": "r²SCAN", "starting_structure": "a guess, made by putting other elements into another crystal's structure, with its cell estimated from like compounds, by learned potentials and a fit to DFT's volumes"}, "values": {"sites": {"Sb": {"isomer_shift_mm_per_s": 9.95, "quadrupole_coupling_mm_per_s": 0.51, "Vzz_1e21_V_per_m2": -1.17, "asymmetry": 0, "Vzz_axis": "along c"}}}, "ground_state": {"method": "r²SCAN", "program": "dft", "energy_above_hull_meV_per_atom": 0, "magnetic_order": "none"}, "notes_on_the_results": {"notes": ["By Löwdin's projections, Sb's valence shell holds 0.87 s and 1.47 p electrons, of which the p orbital along the axis of Vzz holds 0.50 electrons, and the two across it 0.48 each on average. These counts move charge from anions to cations, so they compare only between sites with like neighbours, and to about 0.03 electron. In our tests an imbalance of under 0.2 electron followed the gradient poorly. In a few test crystals an s electron was worth about −19 mm/s of shift, and a p electron +1."]}, "run_times": {"this_property": ["r²SCAN single point with electric field gradients (8 atoms, 275 k-points): 11 s on 4 vCPUs (Intel Xeon).", "r²SCAN single point (8 atoms, 275 k-points): 9 s on 4 vCPUs (AMD EPYC).", "Together these used 80 vCPU-seconds."]}}